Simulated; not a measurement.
{"formula": "CoHfCl6", "space_group": "C2/c", "property": "refractive index and optical absorption", "method": {"name": "r²SCAN+U+rVV10 by independent particles, moved to HSE06's gap, without excitons, local fields, phonons or spin–orbit coupling", "program": "dft", "known_error": "We have no test on magnets, and in our tests on 54 other crystals with direct gaps over 1.2 eV, it missed the refractive index measured below the gap by 3% on average."}, "notes": ["In a magnet one shift for all transitions is crude, and those within an ion's own shell, which colour many such crystals, are missing. Local fields would lower the index and the absorption most for light polarised perpendicular to its layers. In our tests on four layered semiconductors, that index less the one within the layers was 0.2 to 0.6 too high, so a large birefringence may be half the real one, and a small one many times too small or of the wrong sign.", "The onsets share the error of HSE06's gap. In our tests on 44 magnetic insulators of 3d metals, HSE06 missed the measured gap, mostly an edge of absorption, by 0.7 eV on average, and was usually too wide.", "Coordinates of k are in the reciprocal axes of the conventional cell.", "The remaining notes are on the crystal's structure and ground state.", "The crystal's structure is within 0.1 Å of space group P-31c.", "In our tests on five chlorides and bromides, the gap in r²SCAN with a U was up to 1.5 eV too narrow.", "r²SCAN+U+rVV10 can choose the wrong magnetic order, or give one to a crystal that really has none.", "With a U, an order of the d orbitals can distort a crystal far more than it really does."], "structure": {"cell": {"a": 6.195, "b": 10.77, "c": 11.713, "beta": 90.37}, "sites": [["Co", "4e", 0, 0.0013, 0.25], ["Hf", "4e", 0, 0.3334, 0.25], ["Cl", "8f", 0.145, 0.1674, 0.3712], ["Cl", "8f", 0.1759, 0.1571, 0.8689], ["Cl", "8f", 0.1772, 0.4912, 0.3697]], "relaxed_in": "r²SCAN+U+rVV10 (U = 2.3 eV on Co)", "starting_structure": "a calculated one, made by putting other elements into a structure from the Materials Project or the Crystallography Open Database and relaxing it with the learned potential PET-OMat"}, "values": {"refractive_index_at_long_wavelengths": 1.88, "electronic_permittivity": 3.55, "refractive_index_at_589_nm": 1.92, "refractive_index_at_589_nm_by_polarisation": {"along c": 1.9, "along b": 1.94, "at 3° from a": 1.94}, "birefringence_at_long_wavelengths": 0.038, "birefringence_at_589_nm": 0.043, "abbe_number": 30, "onset_of_direct_absorption_at_1_per_μm_eV": 4.41, "onset_above_band_gap_eV": 0.08, "onset_of_direct_absorption_at_10_per_μm_eV": 5.24, "direct_absorption_at_589_nm_per_μm": 0, "efficiency_of_an_ideal_solar_cell_0.5_μm_thick_by_direct_absorption_percent": 0.0}, "ground_state": {"method": "r²SCAN+U+rVV10", "program": "dft", "energy_above_hull_meV_per_atom": 0, "magnetic_order": "antiferromagnetic"}, "notes_on_the_results": {"notes": ["Every transition is moved up by 1.02 eV, which makes the least direct gap 4.36 eV, as in HSE06. The band gap in HSE06 is 4.33 eV, and without phonons nothing is absorbed between the two.", "The transition across r²SCAN+U+rVV10's least direct gap, at the zone-boundary point k = (0, 1, 0), is weak: its Kane energy 2|p|²/m is 0.01 eV, as a mean over polarisations. The first transition at that point whose mean Kane energy is 1 eV or more lies 1.43 eV higher.", "Some polarisation reaches 1 per μm at 4.38 eV, and at 4.86 eV all of them do, a spread of 0.48 eV. The first polarisation lies at 43° from c and the last along b, 90° apart. In between, the strongest absorption falls back to 0.76 per μm, at 4.70 eV.", "Up to 11 eV, the mean ε₂, smoothed by 0.1 eV, has peaks of 4.7 at 6.1 eV, 4.2 at 8.8 eV and 4.3 at 9.6 eV.", "The remaining notes are on the crystal's structure and ground state.", "The crystal's relaxation began in space group P-31c with 16 atoms in the primitive cell, and didn't keep that symmetry."]}, "run_times": {"this_property": ["HSE06 single point with band energies (16 atoms, 18 k-points, bands at 5 k-points, spin-polarised): 2.8 min on 16 vCPUs (Intel Xeon).", "r²SCAN+U+rVV10 single point with independent-particle optics (16 atoms, 96 k-points, 24-point k-mesh for the optics, 177 bands, k·p interpolation between the k-points, spin-polarised): 2.9 min on 16 vCPUs (Intel Xeon).", "r²SCAN+U+rVV10 single point with independent-particle optics (16 atoms, 96 k-points, 1 k-point for the optics, 52 empty bands, spin-polarised): 2.7 min on 16 vCPUs (Intel Xeon).", "Together these used 2.3 vCPU-hours."]}}